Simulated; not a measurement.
{"material": "amorphous SiO₂/largely crystalline HfO₂ with an oxide layer of 50% Ho and 50% Lu", "family": "dipole layers between amorphous silica and largely crystalline hafnia", "design": {"dopant": "Lu", "codopant": "Ho", "share": 50}, "added_cations_1e14_per_cm2": {"Ho": 3.63, "Lu": 3.63}, "method": "Learned potentials made this structure. NEP89 quenched the two films, and PET-MAD relaxed them, and then, with every mass set to 25 u, melted the middle of the stack at 5000 K, held it at 3200 K for 4.5 ps, cooled it to 1400 K in 9 ps and then to 100 K, and relaxed it. r²SCAN in our DFT code at 500 eV (PAW, Γ point, dipole correction) then relaxed it for up to 12 steps, towards 0.12 eV/Å. Atoms tagged 0 stayed where the potentials put them, and those tagged 2 moved as one body. The undoped stacks' and crystalline oxides' values were calculated beforehand in our DFT code, with the same PAW files. A threshold shift is the vacuum step of a blank, which is the same stack with a layer of HfO₂, less this stack's. The learned potential is poor for open 4f shells, so it melted Y in place of Ho, and only the DFT relaxation tells the two apart. There Ho is trivalent, with its 4f electrons held in the core, so their levels are left out of the gap.", "check_against_measurements": "This method missed its check: for six elements, differences between mean shifts were 0.32 V off, where 0.25 was allowed and predicting no change gives 0.44. That supports a large change's direction, and not its size. The other quantities are unchecked. No measured shift was compared for Ho. No measured shift was compared for Lu.", "limits": "There is no silicon channel, gate metal or fixed charge, and the layer was put at the interface by hand. The potentials have no explicit long-range electrostatics. PET-MAD's energies favour large dipoles more than r²SCAN's do, so it probably exaggerates differences between layers. The slab's free faces can set its gap. The melt's height is fixed by an assumed volume for each oxide, which the added thickness mostly repeats.", "note": "This is one small glass. Its step scatters from glass to glass by 0.6 to 1.2 V, depending on the layer, so only the mean of many is a prediction. A state's shares are as our DFT code divides it among the atoms, and another division would give other shares.", "caution": "Some of these results are doubtful; see the notes after them.", "zero_of_the_shifts": "The blank only adds HfO₂ to HfO₂, which should shift nothing, yet its vacuum step lies 0.26 ± 0.05 V from that of the stack with no layer, for an unknown cause. So the zero of these shifts is unsure by about that much, and those from the blank were mostly more negative than the measured ones. This layer's mean shift is negative from the blank and positive from the stack with no layer, so the calculation doesn't show which way it moves a threshold.", "threshold_shift_of_all_cells_V": {"mean": -0.219, "standard_error": 0.072, "cells": 128, "mean_from_the_stack_with_no_layer": 0.046}, "r2SCAN": {"vacuum_step_hafnia_less_silica_eV": -0.472, "slab_gap_eV": 4.216, "highest_filled_state_shares": {"Si": 0.0, "O": 0.94, "Hf": 0.03, "Lu": 0.01, "Ho": 0.01}, "lowest_empty_state_shares": {"Si": 0.12, "O": 0.59, "Hf": 0.13, "Lu": 0.14, "Ho": 0.03}, "threshold_shift_V": -0.149, "largest_force_left_eV_per_angstrom": 0.041, "dopants": {"Ho": {"effective_coordination_number": 5.93, "oxygen_bond_angstrom": 2.297, "share_of_its_oxygens_on_Si": 0.36, "share_of_its_oxygens_on_Hf": 0.68}, "Lu": {"effective_coordination_number": 5.46, "oxygen_bond_angstrom": 2.234, "share_of_its_oxygens_on_Si": 0.71, "share_of_its_oxygens_on_Hf": 0.38}}, "Si_O_Si_bridges": 39, "oxygens_on_one_Si": 18, "O_O_bonds": 0}, "structure_from_the_learned_potentials": {"cell_angstrom": [10.5, 10.5, 29.0], "elements": "Si O O Si Si O O O O Si O O O Si O Si O Si O O O O Si O Si Si Si Si O O Si O O O Si Si Si Si O O O O Si O O O Si O O O O O O O O Si O O O O O O O O O Si O Si O Si O Si O O O Hf O O Hf O Hf Hf Hf O O Hf Hf O Hf O O O Hf O Hf O O O O O Hf Hf O O Hf O Hf O O O O O O Hf Hf O O Hf O O O O O Hf O Hf O O O Hf O Hf O O O Hf Hf O O Hf O O O O O O O Lu O O O Ho O O O Lu Lu O Ho Ho Ho O O Lu", "tags": "01111010111010101101110001110011001101001000010100111111110111100010000121221121212121122221121111212221221111211112212212112222221221121211212111111111111111111111", "positions_angstrom": [[6.169, 8.598, 8.51], [9.331, 0.523, 12.627], [9.7, 3.148, 9.866], [8.324, 0.866, 11.408], [5.054, 4.504, 12.742], [3.147, 6.063, 6.751], [0.008, 5.445, 10.515], [7.966, 6.501, 6.008], [5.528, 8.55, 10.048], [7.436, 6.314, 11.888], [5.445, 1.146, 19.473], [3.481, 0.656, 8.171], [3.858, 5.452, 13.476], [1.668, 5.991, 7.441], [4.99, 9.634, 12.447], [1.436, 3.488, 6.142], [8.223, 2.714, 17.845], [1.557, 7.57, 13.081], [7.749, 8.847, 8.702], [10.155, 3.553, 12.534], [5.343, 0.763, 10.201], [1.653, 7.098, 11.538], [9.06, 3.06, 6.488], [9.16, 4.525, 7.132], [2.323, 1.757, 8.359], [9.627, 4.219, 11.086], [2.647, 5.181, 14.59], [0.808, 6.814, 10.198], [2.502, 4.258, 5.129], [5.231, 5.897, 5.351], [8.719, 7.778, 9.447], [8.305, 4.925, 11.802], [0.892, 1.212, 8.88], [1.892, 6.64, 8.921], [5.735, 9.889, 11.027], [5.591, 4.85, 19.126], [6.396, 6.218, 6.495], [3.843, 8.901, 16.728], [6.425, 4.864, 7.432], [9.197, 1.808, 7.521], [5.884, 5.816, 12.146], [5.918, 7.503, 7.351], [6.14, 3.351, 6.855], [2.119, 2.193, 6.806], [5.834, 2.175, 7.925], [3.017, 2.847, 9.369], [3.899, 4.96, 5.779], [2.89, 8.405, 13.318], [10.445, 3.09, 5.548], [4.702, 3.563, 6.106], [1.833, 3.798, 14.238], [3.18, 1.275, 11.522], [1.96, 3.537, 11.628], [7.625, 2.247, 11.761], [0.276, 3.708, 18.33], [3.246, 2.757, 10.983], [4.51, 3.656, 11.488], [9.03, 0.7, 9.931], [7.493, 2.953, 5.973], [0.217, 8.312, 13.572], [7.744, 7.006, 10.472], [10.194, 8.058, 10.135], [7.325, 10.019, 11.462], [9.209, 6.753, 8.339], [0.376, 6.528, 6.521], [5.028, 0.92, 8.59], [7.554, 7.46, 13.026], [9.854, 1.72, 9.004], [5.696, 10.062, 8.089], [9.309, 6.097, 6.891], [1.32, 4.409, 7.502], [1.157, 3.029, 12.915], [7.414, 9.975, 22.053], [9.371, 5.933, 19.448], [2.161, 2.239, 23.819], [5.665, 3.611, 22.343], [7.821, 4.205, 15.528], [8.847, 6.452, 16.579], [3.916, 6.194, 23.446], [2.171, 8.694, 20.051], [2.164, 3.609, 22.346], [3.822, 7.435, 19.746], [9.164, 8.861, 22.346], [6.643, 9.812, 16.736], [5.667, 5.049, 23.87], [7.464, 2.143, 19.614], [0.563, 2.306, 19.717], [7.413, 7.449, 21.862], [0.416, 6.196, 23.446], [0.412, 7.448, 21.862], [9.164, 7.49, 23.819], [10.092, 2.754, 15.726], [0.31, 7.296, 19.741], [5.666, 10.299, 23.869], [7.372, 7.77, 16.415], [9.118, 8.357, 20.328], [7.522, 1.159, 15.038], [9.17, 3.007, 20.318], [2.161, 7.489, 23.821], [0.166, 8.417, 18.119], [2.164, 8.86, 22.348], [7.416, 6.196, 23.445], [3.909, 7.448, 21.863], [5.209, 2.54, 17.068], [0.414, 0.946, 23.444], [0.414, 9.974, 22.056], [1.533, 1.917, 15.619], [5.899, 3.563, 20.077], [10.389, 0.701, 18.711], [0.684, 5.467, 16.648], [0.41, 2.197, 21.86], [4.069, 10.363, 17.509], [4.514, 7.922, 17.869], [9.272, 4.34, 16.931], [7.715, 6.908, 19.874], [9.164, 10.299, 23.869], [3.908, 2.197, 21.86], [1.458, 10.043, 18.207], [0.416, 4.725, 22.056], [2.165, 10.298, 23.87], [2.295, 3.445, 19.972], [5.662, 2.241, 23.815], [7.226, 8.039, 18.392], [2.046, 4.663, 17.896], [2.167, 5.048, 23.871], [3.915, 0.947, 23.444], [9.162, 2.241, 23.815], [3.915, 4.724, 22.056], [5.662, 7.49, 23.818], [9.165, 3.611, 22.344], [7.769, 0.303, 18.939], [7.415, 0.947, 23.442], [3.914, 9.973, 22.056], [5.396, 8.766, 20.253], [4.162, 4.513, 18.456], [5.664, 8.861, 22.345], [3.891, 2.259, 18.808], [7.41, 2.2, 21.859], [3.362, 1.187, 14.865], [6.002, 9.86, 18.672], [9.166, 5.049, 23.869], [2.349, 0.995, 19.313], [7.415, 4.726, 22.054], [2.267, 8.595, 16.703], [1.586, 6.367, 14.222], [5.55, 6.181, 20.047], [2.134, 6.26, 19.219], [8.808, 9.209, 13.452], [6.744, 5.169, 18.045], [3.318, 5.124, 16.027], [8.852, 8.926, 15.553], [8.163, 2.8, 13.871], [5.772, 3.681, 13.91], [6.001, 6.728, 15.381], [4.538, 9.046, 15.275], [5.779, 4.508, 16.107], [3.002, 0.078, 13.158], [2.482, 2.71, 17.214], [0.23, 7.558, 16.032], [5.406, 0.892, 15.7], [8.833, 0.725, 16.881], [0.792, 0.266, 16.361], [1.198, 1.539, 13.489], [5.015, 7.676, 13.677]]}, "structure_after_r2SCAN": {"cell_angstrom": [10.5, 10.5, 29.0], "elements": "Si O O Si Si O O O O Si O O O Si O Si O Si O O O O Si O Si Si Si Si O O Si O O O Si Si Si Si O O O O Si O O O Si O O O O O O O O Si O O O O O O O O O Si O Si O Si O Si O O O Hf O O Hf O Hf Hf Hf O O Hf Hf O Hf O O O Hf O Hf O O O O O Hf Hf O O Hf O Hf O O O O O O Hf Hf O O Hf O O O O O Hf O Hf O O O Hf O Hf O O O Hf Hf O O Hf O O O O O O O Lu O O O Ho O O O Lu Lu O Ho Ho Ho O O Lu", "tags": "01111010111010101101110001110011001101001000010100111111110111100010000121221121212121122221121111212221221111211112212212112222221221121211212111111111111111111111", "positions_angstrom": [[6.169, 8.598, 8.51], [9.48, 0.445, 12.465], [9.692, 3.126, 9.856], [8.388, 0.804, 11.333], [5.08, 4.406, 12.643], [3.147, 6.063, 6.751], [0.014, 5.41, 10.458], [7.966, 6.501, 6.008], [5.532, 8.54, 10.041], [7.481, 6.285, 11.892], [5.531, 0.776, 19.25], [3.481, 0.656, 8.171], [3.86, 5.365, 13.326], [1.668, 5.991, 7.441], [5.012, 9.615, 12.407], [1.436, 3.488, 6.142], [8.32, 2.239, 17.61], [1.558, 7.49, 13.038], [7.749, 8.847, 8.702], [10.212, 3.491, 12.489], [5.41, 0.759, 10.187], [1.668, 7.03, 11.498], [9.06, 3.06, 6.488], [9.16, 4.525, 7.132], [2.323, 1.757, 8.359], [9.652, 4.196, 11.079], [2.692, 5.05, 14.47], [0.799, 6.791, 10.176], [2.502, 4.258, 5.129], [5.231, 5.897, 5.351], [8.722, 7.778, 9.449], [8.38, 4.93, 11.824], [0.892, 1.212, 8.88], [1.892, 6.64, 8.921], [5.776, 9.88, 11.007], [5.675, 4.45, 18.927], [6.396, 6.218, 6.495], [3.892, 8.647, 16.538], [6.425, 4.864, 7.432], [9.197, 1.808, 7.521], [5.946, 5.721, 12.102], [5.918, 7.503, 7.351], [6.14, 3.351, 6.855], [2.119, 2.193, 6.806], [5.834, 2.175, 7.925], [3.034, 2.907, 9.27], [3.899, 4.96, 5.779], [2.92, 8.293, 13.246], [10.445, 3.09, 5.548], [4.702, 3.563, 6.106], [1.928, 3.646, 14.144], [3.187, 1.253, 11.322], [1.998, 3.523, 11.55], [7.731, 2.188, 11.746], [0.364, 3.237, 18.027], [3.271, 2.765, 10.875], [4.565, 3.629, 11.332], [9.012, 0.645, 9.836], [7.493, 2.953, 5.973], [0.217, 8.223, 13.514], [7.756, 6.998, 10.478], [10.201, 8.049, 10.123], [7.363, 9.984, 11.446], [9.209, 6.753, 8.339], [0.376, 6.528, 6.521], [5.028, 0.92, 8.59], [7.523, 7.455, 13.025], [9.854, 1.72, 9.004], [5.696, 10.062, 8.089], [9.309, 6.097, 6.891], [1.32, 4.409, 7.502], [1.215, 2.953, 12.823], [7.483, 9.537, 21.798], [9.443, 5.502, 19.073], [2.229, 1.802, 23.564], [5.733, 3.173, 22.089], [7.816, 3.776, 15.416], [8.862, 6.085, 16.264], [3.985, 5.757, 23.192], [2.231, 8.314, 19.799], [2.233, 3.172, 22.091], [3.89, 7.054, 19.516], [9.232, 8.424, 22.091], [6.764, 9.539, 16.562], [5.736, 4.612, 23.615], [7.536, 1.748, 19.387], [0.627, 1.908, 19.478], [7.481, 7.012, 21.607], [0.485, 5.758, 23.192], [0.48, 7.01, 21.607], [9.233, 7.053, 23.565], [10.172, 2.557, 15.414], [0.371, 6.852, 19.487], [5.735, 9.862, 23.614], [7.426, 7.43, 16.171], [9.182, 7.878, 20.063], [7.725, 0.576, 14.667], [9.241, 2.645, 20.062], [2.23, 7.052, 23.567], [0.238, 8.011, 17.902], [2.232, 8.422, 22.093], [7.485, 5.758, 23.191], [3.978, 7.01, 21.608], [5.331, 2.131, 16.807], [0.483, 0.509, 23.189], [0.483, 9.536, 21.801], [1.574, 1.625, 15.445], [5.951, 3.155, 19.86], [10.415, 0.24, 18.61], [0.721, 5.178, 16.539], [0.479, 1.76, 21.605], [4.179, 10.097, 17.297], [4.533, 7.638, 17.659], [9.311, 4.005, 16.781], [7.772, 6.465, 19.59], [9.233, 9.862, 23.615], [3.976, 1.76, 21.606], [1.492, 9.657, 18.03], [0.485, 4.288, 21.802], [2.234, 9.861, 23.615], [2.365, 3.06, 19.709], [5.73, 1.803, 23.56], [7.25, 7.62, 18.136], [2.115, 4.303, 17.694], [2.236, 4.61, 23.616], [3.983, 0.509, 23.19], [9.23, 1.803, 23.561], [3.983, 4.287, 21.801], [5.731, 7.053, 23.563], [9.233, 3.174, 22.089], [7.844, -0.123, 18.812], [7.484, 0.51, 23.188], [3.982, 9.536, 21.801], [5.469, 8.364, 20.016], [4.294, 4.122, 18.169], [5.732, 8.424, 22.09], [3.982, 1.856, 18.522], [7.478, 1.762, 21.604], [3.39, 0.838, 14.714], [6.058, 9.496, 18.469], [9.234, 4.612, 23.615], [2.405, 0.641, 19.033], [7.484, 4.289, 21.799], [2.316, 8.373, 16.445], [1.602, 6.228, 14.129], [5.601, 5.788, 19.821], [2.226, 5.854, 19.042], [8.747, 9.287, 13.501], [6.906, 4.761, 17.923], [3.367, 4.96, 15.9], [8.971, 8.639, 15.538], [8.428, 2.451, 13.844], [5.668, 3.5, 13.805], [6.016, 6.385, 15.196], [4.697, 8.778, 15.149], [5.783, 4.179, 15.934], [2.975, -0.047, 12.908], [2.619, 2.415, 16.945], [0.242, 7.234, 15.848], [5.507, 0.522, 15.43], [8.879, 0.204, 16.812], [0.775, 0.03, 16.237], [1.267, 1.43, 13.304], [5.046, 7.484, 13.529]]}, "notes_on_the_results": {"known_limit": "Where our DFT code holds a lanthanide's 4f shell in the core, it uses pslibrary's PAW files with an added f projector. That projector was set by agreement with VASP, so a repeat in VASP isn't wholly independent. "}, "run_times": ["melt and quench of 2 cells with the learned potential PET-MAD, 64 runs (164 atoms): 3,390 to 8,119 s each on 4 vCPUs (AMD EPYC).", "r²SCAN relaxation in our DFT code, 128 runs (164 atoms): 139 to 1,400 s each on 16 vCPUs (AMD EPYC, Intel Xeon).", "HSE06 single point in our DFT code, 4 runs (164 atoms): 642 to 1,086 s each on 16 vCPUs (AMD EPYC, Intel Xeon)."]}